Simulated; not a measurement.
{"formula": "InAl3As4", "space_group": "P-43m", "property": "a dopant's or impurity's charge states, levels and formation energy", "of": {"defect": "Cd on In's site"}, "series": ["Guests on In's site in InAl3As4 (P-43m)", "Cd on In's site in different crystals"], "results": {"r²SCAN": {"method": {"name": "r²SCAN supercell at one k-point, searched from several starting structures in PBEsol, corrected for its size, and set against HSE06's band edges, with the energies of the states that are stable or nearly so from a larger supercell of 96 atoms", "program": "VASP 6.6.1 for the supercells and the alignment of the band edges, and our DFT code for the host's permittivities, gap in HSE06 and competing phases, with our own scripts for the search, the relaxations and the size correction", "known_error": "As it's run here, 23 levels of single acceptors were 0.20 eV from measured ones on average, or 48% of their mean depth, and mostly too deep. It gave no value for 1 more, which may be the harder ones. The tests of the method as it's run here weren't blind: the calculation, and our rules for which values count, were refined after results on those cases had been seen, though nothing was fitted to them. With earlier builds and no larger supercell, a blind test missed our pass mark on 15 acceptors, whose depths were 0.20 eV from measured ones on average (75% of the mean depth), and mostly too large. Formation energies were checked only for 8 interstitial 3d metals in Si, and were 0.43 eV (16%) from measured ones on average, and mostly too low.", "formation_energies": "They are VASP's, all lowered by 0.01 eV, which is our DFT code's difference from it on single points at a charge of −1, each with its own elements. That is because VASP's PAW files here are lighter."}, "values": {"host_band_gap_in_HSE06_eV": 2.15, "stable_charges": [0, -1], "transition_levels": [{"charges": "0/-1", "below_conduction_band_eV": 1.97, "kind": "probably a shallow acceptor"}], "formation_energy_with_fermi_level_at_valence_band_top_eV": {"0": 1.04, "-1": 1.22}, "formation_energy_with_fermi_level_in_mid_gap_eV": 0.15, "growth_for_these_energies": {"favours_the_defect": "most", "chemical_potentials_from_elements_at_0_K_eV": {"Cd": -0.23, "In": -0.68}, "in_equilibrium_with": ["the phases into which the crystal would decompose, in its place", "solid CdAs₂ from the Materials Project", "solid Cd₃As₂ from the Materials Project", "solid InAs from the Materials Project"]}, "unpaired_electrons": {"0": 1, "-1": 0}}, "bader_charges": {"method": "Bader's partition of r²SCAN's density in our DFT code, on VASP's structures and spins, in units of e. They are usually much smaller than formal charges.", "by_the_cell's_charge": {"0": {"guest": 0.53, "atom_that_it_replaces": 0.83, "nearest_neighbours": [{"element": "As", "count": 4, "mean_charge": -1.75}]}, "−1": {"guest": 0.53, "atom_that_it_replaces": 0.83, "nearest_neighbours": [{"element": "As", "count": 4, "mean_charge": -1.85}]}}}, "second_code": {"method": "Our DFT code repeated the stable states in r²SCAN as single points on VASP's structures and spins, with its own PAW files and its own energies of the elements. It then searched each for a lower electronic state, with the spin free and the atoms held. The structures, the band edges, any change in a larger supercell and any hydrogen-like estimate are taken from the first calculation, so those aren't checked.", "levels_above_valence_band": {"(0/−1)": {"difference_as_percent_of_the_gap": -0.2}}, "formation_energy_from_the_elements_in_mid_gap": {"VASP_eV": 0.6, "dft_eV": 0.59, "difference_as_percent": -2.3}, "search_by_charge": {"0": "It found no state more than 0.05 eV lower.", "−1": "It found no state more than 0.05 eV lower."}}}, "HSE06": {"method": {"name": "HSE06 supercell at one k-point, with the atoms relaxed from where r²SCAN left them after a search in PBEsol, and corrected for its size, with r²SCAN's changes of energy in a larger supercell of 96 atoms", "program": "Our DFT code, after the semilocal runs in VASP 6.6.1, with our own scripts for the search, the relaxations and the size correction", "known_error": "As it's run here, 22 levels of single acceptors were 0.12 eV from measured ones on average, or 29% of their mean depth. It gave no value for 2 more, which may be the harder ones. The tests of the method as it's run here weren't blind: the calculation, and our rules for which values count, were refined after results on those cases had been seen, though nothing was fitted to them."}, "values": {"host_band_gap_eV": 2.15, "stable_charges": [0, -1], "transition_levels": [{"charges": "0/-1", "above_valence_band_eV": 0.28, "below_conduction_band_eV": 1.87, "doubt": "Its hole may be widely spread, which in so small a cell makes it too deep"}]}}, "DD-RSH-CAM": {"method": {"name": "DD-RSH-CAM supercell at one k-point, with the atoms relaxed from where r²SCAN left them after a search in PBEsol, and corrected for its size, with r²SCAN's changes of energy in a larger supercell of 96 atoms", "program": "Our DFT code, after the semilocal runs in VASP 6.6.1, with our own scripts for the search, the relaxations and the size correction", "known_error": "As it's run here, 20 levels of single acceptors were 0.53 eV from measured ones on average, or 122% of their mean depth, and mostly too deep. We count that as a miss. It gave no value for 4 more, which may be the harder ones. The tests of the method as it's run here weren't blind: the calculation, and our rules for which values count, were refined after results on those cases had been seen, though nothing was fitted to them."}, "values": {"host_band_gap_eV": 2.26, "stable_charges": [0, -1], "transition_levels": [{"charges": "0/-1", "above_valence_band_eV": 0.37, "below_conduction_band_eV": 1.89, "doubt": "Its hole may be widely spread, which in so small a cell makes it too deep"}]}}}, "formation_energy_from_the_elements_in_mid_gap": {"about": "The guest comes from its element at 0 K, and any atom that it replaces returns to its own, so no compound limits their chemical potentials. The Fermi level is in the middle of HSE06's gap, and each method has its own lowest charge there. The elements have r²SCAN's structures and magnetic orders in each method, but for weak moments and moves worth under 0.05 eV, and any change that r²SCAN found in a larger supercell is added in each. Unless it's noted otherwise, the r²SCAN and rev-vdW-DF2 values are VASP's, shifted by our DFT code's difference from it on single points in r²SCAN. The HSE06 value comes from the same code and supercells as its levels, with no dispersion forces. The rev-vdW-DF2 value comes from single points in VASP on r²SCAN's structures and spins, at each charge within 0.5 eV of the lowest in r²SCAN. HSE06's and rev-vdW-DF2's formation energies haven't been checked against measurements.", "r²SCAN": {"program": "VASP, shifted towards our DFT code", "charge": -1, "energy_eV": 0.59}, "HSE06": {"program": "our DFT code", "charge": -1, "energy_eV": 0.55, "by_charge_with_fermi_level_at_valence_band_top_eV": {"0": 1.34, "−1": 1.63}}, "rev-vdW-DF2": {"program": "VASP, shifted towards our DFT code", "charge": -1, "energy_eV": 0.43}, "agreement": {"on_the_sign": "they agree", "spread_eV": 0.16, "spread_as_percent_of_the_mean_size": 31}}, "explaining_quantities": {"about": "These are for the first supercell, and the charges that came out stable, except those whose energy is only an estimate. Each functional relaxes from the last one's structure, and stops once it's predicted to gain under 8 meV more (16 in r²SCAN, after its first step), so distances may be a few hundredths of an Å off its own minimum, or still the last one's. One k-point can split bonds that should be equal, by as much as 6% for a soft centre in a narrow gap, and so a splitting of that size doesn't show a real distortion. A guest's move off its site may be false too. Orbitals are Kohn–Sham ones at the supercell's one k-point, which misses the band edges, and count from that functional's own valence-band top with no correction for the cell's charge, so they aren't transition levels. The nearest atoms needn't all be bonded.", "host_band_edges_on_r²SCAN's_structure_with_the_mean_potentials_aligned": {"r²SCAN": {"valence_band_top_eV": 0.0, "conduction_band_bottom_eV": 1.87}, "HSE06": {"conduction_band_bottom_eV": 1.94}}, "host_static_permittivity_in_r²SCAN_principal_values": [11.2, 11.2, 11.2], "r²SCAN": {"moments_and_shares": "within VASP's atomic spheres", "nearest_atoms_of_the_replaced_atom_Å": {"As": [2.61, 2.61, 2.61, 2.61]}, "by_charge": {"0": {"nearest_atoms_Å": {"As": [2.59, 2.59, 2.66, 2.67]}, "guest_off_its_site_Å": 0.04, "largest_move_of_a_host_atom_Å": 0.06, "the_cell's_moment_μB": 1, "moment_on_the_guest_μB": 0.04, "highest_filled_orbital": {"eV": -0.22, "percent_on_the_guest": 10}, "lowest_empty_orbital": {"eV": -0.09, "percent_on_the_guest": 8}}, "-1": {"nearest_atoms_Å": {"As": [2.61, 2.61, 2.61, 2.61]}, "guest_off_its_site_Å": 0.0, "largest_move_of_a_host_atom_Å": 0.03, "the_cell's_moment_μB": 0, "highest_filled_orbital": {"eV": -0.17, "percent_on_the_guest": 9}, "lowest_empty_orbital": {"eV": 2.32, "percent_on_the_guest": 1}}}}, "HSE06": {"moments_and_shares": "Hirshfeld's and Voronoi's, in our DFT code", "nearest_atoms_of_the_replaced_atom_Å": {"As": [2.6, 2.6, 2.6, 2.6]}, "by_charge": {"0": {"nearest_atoms_Å": {"As": [2.58, 2.58, 2.65, 2.69]}, "guest_off_its_site_Å": 0.05, "largest_move_of_a_host_atom_Å": 0.07, "the_cell's_moment_μB": 1, "moment_on_the_guest_μB": 0.08, "highest_filled_orbital": {"eV": -0.26, "percent_on_the_guest": 10}, "lowest_empty_orbital": {"eV": 0.17, "percent_on_the_guest": 9}}, "-1": {"nearest_atoms_Å": {"As": [2.6, 2.6, 2.6, 2.6]}, "guest_off_its_site_Å": 0.01, "largest_move_of_a_host_atom_Å": 0.04, "the_cell's_moment_μB": 0, "highest_filled_orbital": {"eV": -0.24, "percent_on_the_guest": 7}, "lowest_empty_orbital": {"eV": 2.61, "percent_on_the_guest": 1}}}}, "DD-RSH-CAM": {"moments_and_shares": "Hirshfeld's and Voronoi's, in our DFT code", "nearest_atoms_of_the_replaced_atom_Å": {"As": [2.61, 2.61, 2.61, 2.61]}, "by_charge": {"0": {"no_atom_moved_in_this_functional": true, "nearest_atoms_Å": {"As": [2.59, 2.59, 2.66, 2.67]}, "guest_off_its_site_Å": 0.04, "largest_move_of_a_host_atom_Å": 0.06, "the_cell's_moment_μB": 1, "moment_on_the_guest_μB": 0.08, "highest_filled_orbital": {"eV": -0.24, "percent_on_the_guest": 10}, "lowest_empty_orbital": {"eV": 0.31, "percent_on_the_guest": 8}}, "-1": {"no_atom_moved_in_this_functional": true, "nearest_atoms_Å": {"As": [2.61, 2.61, 2.61, 2.61]}, "guest_off_its_site_Å": 0.0, "largest_move_of_a_host_atom_Å": 0.03, "the_cell's_moment_μB": 0, "highest_filled_orbital": {"eV": -0.22, "percent_on_the_guest": 7}, "lowest_empty_orbital": {"eV": 2.71, "percent_on_the_guest": 1}}}}}, "structure": {"host": {"relaxed_in": "r²SCAN", "relaxed_by": "our DFT code", "cell": {"a": 5.781}, "sites": [["In", "1a", 0, 0, 0], ["Al", "3c", 0, 0.5, 0.5], ["As", "4e", 0.2605, 0.2605, 0.2605]], "starting_structure": "an ordered model of a disordered alloy, made by putting other elements into a structure from the Materials Project or the Crystallography Open Database and relaxing it with the learned potential PET-OMat"}, "defect_in_r²SCAN": {"supercell_vectors_Å": [[-5.781, -5.781, 5.781], [-5.781, 5.781, 5.781], [-5.781, 0.0, -11.561]], "the_16_nearest_atoms_from_the_guest_by_charge_Å": {"0": [["As", 1.52, -1.47, -1.5], ["As", -1.51, -1.47, 1.51], ["As", -1.51, 1.6, -1.49], ["As", 1.52, 1.6, 1.51], ["Al", 0.02, -2.85, -2.87], ["Al", -2.87, 0.03, -2.86], ["Al", -0.02, -2.85, 2.88], ["Al", 2.87, 0.02, 2.87], ["Al", -2.88, -2.86, 0.03], ["Al", 2.87, 0.02, -2.88], ["Al", 2.89, -2.86, -0.02], ["Al", -2.87, 0.02, 2.89], ["Al", 0.01, 2.94, -2.88], ["Al", -0.02, 2.94, 2.89], ["Al", -2.9, 2.95, 0.02], ["Al", 2.9, 2.95, -0.01]], "-1": [["As", 1.5, -1.51, -1.5], ["As", -1.5, -1.51, 1.51], ["As", -1.51, 1.51, -1.5], ["As", 1.5, 1.51, 1.51], ["Al", 2.88, -0.02, -2.88], ["Al", 2.87, 2.88, 0.03], ["Al", -2.88, 0.03, -2.88], ["Al", -0.02, 2.88, -2.87], ["Al", 2.87, 0.03, 2.89], ["Al", -2.88, -0.02, 2.88], ["Al", -2.88, 2.88, -0.02], ["Al", 0.01, 2.88, 2.88], ["Al", 2.88, -2.89, -0.03], ["Al", -2.88, -2.89, 0.03], ["Al", 0.02, -2.89, -2.88], ["Al", -0.03, -2.89, 2.89]]}}}, "notes": {"on all the methods": ["Charges from +3 to −1 were calculated, in a supercell of 48 atoms whose images lie 10.0 Å apart. There, at one mean-value k-point, away from Γ, VASP relaxed 22 defect structures with PBEsol, and then, with r²SCAN, the best at each charge that the defect held. A relaxation stops, often at its first step in the second functional, once it is predicted to gain under 4 meV more in the first or 8 meV in the second (16 after its first step), and that gain is counted. One that runs out of steps may have up to 50 meV left. The size correction (after Kumagai and Oba) uses a static permittivity of 11.2. Of the structures in PBEsol, 8 began from random distortions, at charges of 0 and −1. Where PBEsol left other forms near the best there, the lowest few were relaxed in r²SCAN too. That stage found no clearly lower state that is counted. Afterwards the best structure was relaxed again in r²SCAN with another net moment: 2 μB at +1. Such starting structures were picked by the spins that a hybrid or a second code had found in a first pass, by close d orbitals, or by the next charge's new spin. That gave a lower state, in the first supercell by 0.09 eV at +1 (from 0 to 2 μB).", "Only the nearest neighbours are listed, so longer bonds may be left out.", "Every value leaves out spin–orbit coupling, which in r²SCAN narrows the host's gap by 0.10 eV (5%).", "The host was relaxed with its symmetry kept. On a coarser k-mesh that both codes took, VASP's gap with the supercell's PAW files differs from our DFT code's in HSE06 by +0.001 eV (+0.0%), and in DD-RSH-CAM by +0.015 eV (+0.7%).", "DD-RSH-CAM's share of exact exchange comes from the electronic permittivity in r²SCAN, and wasn't made self-consistent. Fitted to the screening in the random-phase approximation on r²SCAN's bands, its inverse range is 1.19 Å⁻¹.", "The search can still miss a lower structure. In 91 settled defects of a random sample, twelve further random starting structures at each charge that they held lowered the least energy at some Fermi level by over 0.1 eV in 11, in r²SCAN's first supercell. The median of those falls was 0.4 eV (17% of the gap), and the largest 1.9 eV. Counting unstable charges too, 27 of 424 states fell by over 0.1 eV. This record's values include no such further random structures.", "To scale any error here, 0.1 eV is 4.6% of this crystal's gap in HSE06. The tests and other runs of ours that the methods' notes cite mostly used earlier builds of the programs."], "on r²SCAN": ["Aligned by the mean electrostatic potential, HSE06's valence-band top lies 0.21 eV below r²SCAN's, and its conduction-band bottom 0.07 eV above r²SCAN's, whose gap is 1.87 eV with the supercell's settings. Unless it is said below, a deep level stays put while those edges move, so its depth changes by that edge's shift.", "With r²SCAN, VASP also relaxed the states that are stable or nearly so in a larger supercell, of 96 atoms whose images lie 14.2 Å apart, and corrected them likewise. That changed their energies by −0.23 eV at 0 and −0.01 eV at −1. The results include those changes, while the structures and the relaxation that follows a capture are the first cell's. Any other charge takes the change of the nearest one that was repeated. Counting from the valence-band top, the first cell alone gave (0/−1) shallow, about 0.086 eV from the valence-band top by a hydrogen-like model.", "At a charge of 0 the hole has a wide orbital made of the band's own states, so that hole's energy is counted from the valence-band top, and moves with it from r²SCAN to HSE06.", "At a charge of −1, it has 4 As at 2.61 Å, where In had 4 As at 2.61 Å. At a charge of 0, with one unpaired electron and 44% of the atoms' spin on two As, it has 4 As at 2.59 to 2.67 Å, where In had 4 As at 2.61 Å.", "These energies put the crystal 11 meV per atom above its competing phases of other formulas, which is within the functional's error, so it is taken as level with them, which narrows the chemical potentials' range or fixes them.", "The following capture's numbers are only for information, and aren't settled, since a carrier has a wide orbital, which so small a cell confines. At a charge of 0 the defect can capture an electron from the conduction-band bottom, which frees 1.97 eV. Of that relaxation, 0.03 eV is the correction for the cell's size, mostly for the ions' polarisation beyond it. The motion and its forces are only those within the cell. By the forces that set off that motion, the phonons' mean energy is 32 meV, and so the Huang–Rhys factor is 3.4. That makes the band 0.14 eV wide at half its height in the cold, and 0.19 eV at 300 K. The two states' parabolas cross 7.9 eV up, which is the classical barrier to capture without light. Any error in HSE06's gap passes into these energies.", "With the Fermi level at the valence-band top, the formation energy is 1.34 eV at a charge of +1. By these runs that charge is never stable, and in a larger cell the defect may not keep it.", "With the Fermi level less than 0.93 eV below the conduction-band bottom its energy is below zero, so it would form until it had pushed the Fermi level back.", "The level (0/−1) is probably shallow, since nearly all of its depth is the correction for the cell's size.", "The chemical potentials rest on energies at 0 K in r²SCAN, by our DFT code, of the elements, the host and any competing phases, each relaxed within its symmetry and searched for lower magnetic states in small cells. Those phases were picked from lists of known and predicted crystals by earlier calculations and learned potentials' estimates, so one may have been missed. Unmeasured cells that seem to be only the host with a little of the guest weren't counted."], "on HSE06": ["Our DFT code then relaxed the perfect cell and four of the defect's structures in HSE06, on the same lattice. The perfect cell's atoms moved by up to 0.01 Å, which gained 0.00 eV, and the defect's structures were given the same moves beforehand. The valence-band top and the gap of 2.15 eV are HSE06's by our DFT code for the crystal's own cell, whose atoms were relaxed likewise, but on a k-mesh and with its symmetry kept. That hardly changed the gap.", "A carrier is widely spread in the hybrid. In so small a cell such a hole's exchange with itself and the size correction tend to make its level too deep, and it may really be shallow.", "At each structure's end our DFT code searched for a lower electronic state, with the net spin free. The atoms were held in that search, so it can miss a state that is lower only once they have moved. For the states that count it found none more than 0.03 eV lower.", "With r²SCAN, VASP also relaxed the states that are stable or nearly so in a larger supercell, of 96 atoms whose images lie 14.2 Å apart, and corrected them likewise. That changed their energies by −0.23 eV at 0 and −0.01 eV at −1. HSE06 wasn't run in that cell, and its energies at those charges are given the same changes. Any other charge takes the change of the nearest one that was repeated.", "As the Fermi level rises through the gap, the defect's charge goes from 0 to −1. (0/−1) lies 0.28 eV above the valence-band top and 1.87 eV below the conduction-band bottom. No positive state was found to be stable in the gap (though the crossing (+1/0) lies only 0.19 eV inside the valence band).", "Counting from the valence-band top, the study from r²SCAN's energies, in the same gap, has (0/−1) at 0.18 eV.", "At a charge of −1, it has 4 As at 2.60 Å, where In had 4 As at 2.60 Å. At a charge of 0, with one unpaired electron and 44% of the atoms' spin on two As, it has 4 As at 2.58 to 2.69 Å, where In had 4 As at 2.60 Å.", "The defect's own relaxation in HSE06 gained 0.02 eV at +1, 0.01 eV at 0 and 0.00 eV at −1. At a charge of 0 a carrier has a wide orbital, which in so small a cell gains up to 0.11 eV too much by exchange with itself, so it may be bound that much less.", "The following capture's numbers are only for information, and aren't settled, since a carrier has a wide orbital, which so small a cell confines. At a charge of 0 the defect can capture an electron from the conduction-band bottom, which frees 1.87 eV. Of that relaxation, 0.03 eV is the correction for the cell's size, mostly for the ions' polarisation beyond it. The motion and its forces are only those within the cell. By the forces that set off that motion, the phonons' mean energy is 31 meV, and so the Huang–Rhys factor is 4.3. That makes the band 0.15 eV wide at half its height in the cold, and 0.21 eV at 300 K. The two states' parabolas cross 5.6 eV up, which is the classical barrier to capture without light. Any error in HSE06's gap passes into these energies."], "on DD-RSH-CAM": ["Our DFT code then relaxed the perfect cell and four of the defect's structures in DD-RSH-CAM, on the same lattice. The perfect cell's atoms hardly moved. The valence-band top and the gap of 2.26 eV are DD-RSH-CAM's by our DFT code for the crystal's own cell, whose atoms were relaxed likewise, but on a k-mesh and with its symmetry kept. That hardly changed the gap. DD-RSH-CAM's share of exact exchange falls from 100% at short range to 11% at long range, which is the inverse of the crystal's electronic permittivity, and is half way between at 0.4 Å.", "A carrier is widely spread in the hybrid. In so small a cell such a hole's exchange with itself and the size correction tend to make its level too deep, and it may really be shallow.", "At each structure's end our DFT code searched for a lower electronic state, with the net spin free. The atoms were held in that search, so it can miss a state that is lower only once they have moved. For the states that count it found none more than 0.03 eV lower.", "With r²SCAN, VASP also relaxed the states that are stable or nearly so in a larger supercell, of 96 atoms whose images lie 14.2 Å apart, and corrected them likewise. That changed their energies by −0.23 eV at 0 and −0.01 eV at −1. DD-RSH-CAM wasn't run in that cell, and its energies at those charges are given the same changes. Any other charge takes the change of the nearest one that was repeated.", "As the Fermi level rises through the gap, the defect's charge goes from 0 to −1. (0/−1) lies 0.37 eV above the valence-band top and 1.89 eV below the conduction-band bottom. No positive state was found to be stable in the gap (though the crossing (+1/0) lies only 0.09 eV inside the valence band).", "Counting from the valence-band top, the study from r²SCAN's energies, in HSE06's gap of 2.2 eV, has (0/−1) at 0.18 eV. That puts (0/−1) 1.97 eV below HSE06's conduction-band bottom.", "At a charge of −1, it has 4 As at 2.61 Å, where In had 4 As at 2.61 Å. At a charge of 0, with one unpaired electron and 43% of the atoms' spin on two As, it has 4 As at 2.59 to 2.67 Å, where In had 4 As at 2.61 Å.", "The defect's own relaxation in DD-RSH-CAM gained 0.02 eV at +1, 0.00 eV at 0 and 0.00 eV at −1. At a charge of 0 a carrier has a wide orbital, which in so small a cell gains up to 0.20 eV too much by exchange with itself, so it may be bound that much less.", "The following capture's numbers are only for information, and aren't settled, since a carrier has a wide orbital, which so small a cell confines. At a charge of 0 the defect can capture an electron from the conduction-band bottom, which frees 1.89 eV. Of that relaxation, 0.03 eV is the correction for the cell's size, mostly for the ions' polarisation beyond it. The motion and its forces are only those within the cell. They relax too little within the cell for the phonons' energy to be told from noise, but by a classical estimate the band is 0.18 eV wide at half its height at 300 K. As it came, that energy is 32 meV, for a Huang–Rhys factor of 3.4, which is only for information. The two states' parabolas cross 7.4 eV up, which is the classical barrier to capture without light. Any error in DD-RSH-CAM's gap passes into these energies."]}, "run_times": ["HSE06 single point, with a search for lower states, in our DFT code, 2 runs (48 atoms): 92 to 124 s each on 8 vCPUs (AMD EPYC, Intel Xeon).", "HSE06 relaxation, with a search for lower states, in our DFT code, 5 runs (48 atoms): 80 to 877 s each on 8 vCPUs (AMD EPYC, Intel Xeon).", "HSE06 band edges of the host in our DFT code, 2 runs (8 atoms): 7 to 12 s each on 16 vCPUs (AMD EPYC).", "HSE06 relaxation of the host's own cell in our DFT code (8 atoms): 13 s on 8 vCPUs (AMD EPYC).", "DD-RSH-CAM single point, with a search for lower states, in our DFT code, 2 runs (48 atoms): 104 to 121 s each on 8 vCPUs (AMD EPYC).", "DD-RSH-CAM relaxation, with a search for lower states, in our DFT code, 5 runs (48 atoms): 56 to 2,408 s each on 8 vCPUs (AMD EPYC, Intel Xeon).", "DD-RSH-CAM band edges of the host in our DFT code, 2 runs (8 atoms): 8 to 15 s each on 16 vCPUs (AMD EPYC).", "DD-RSH-CAM relaxation of the host's own cell in our DFT code (8 atoms): 19 s on 8 vCPUs (AMD EPYC).", "HSE06 single point of a reference in our DFT code, 2 runs (1 to 2 atoms): 15 to 17 s each on 8 vCPUs (AMD EPYC).", "r²SCAN single point, with a search for lower states, in our DFT code, 3 runs (48 atoms): 32 to 50 s each on 8 vCPUs (AMD EPYC).", "r²SCAN single point of a reference in our DFT code, 2 runs (1 to 2 atoms): 3 to 5 s each on 8 vCPUs (AMD EPYC)."]}